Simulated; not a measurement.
{"formula": "LaYAg2Pb2", "space_group": "P3m1", "property": "relaxed structure and formation energy", "method": {"name": "r²SCAN", "program": "our DFT code", "known_error": "On alloys and other crystals with few anions or none in our tests, it missed measured formation enthalpies by 0.05 eV per atom and volumes by 1.5% on average. Its competing phases and elements may have used any of our builds. Put on one zero, their energies agreed within 0.13 meV per atom in nine of ten, but about one magnetic run in fifty ended in another state."}, "notes": ["A learned potential took the relaxation's first steps, and DFT finished it. No distortion of lower symmetry was looked for, except any that an order of spins or orbitals brings, so the crystal may be unstable against one.", "The values with spin–orbit coupling rest on a further run, with no atom moved. All the others leave it out. In our tests on six compounds, our DFT code and VASP differed by 0.01 eV per atom on average in the coupling's effect on the formation energy.", "The hull is built from a list of measured and predicted phases of these elements, in the same method. Most of those were relaxed by a learned potential and then loosely by DFT, which in a few left the potential's cell as it was.", "In our tests the cohesive energies of 22 transition metals missed by 0.4 eV per atom on average, and a compound carries its elements' errors in proportion.", "Without spin–orbit coupling, which lowers free atoms of Tl, Pb, Bi and Po, the cohesive energy is too high.", "The states at the Fermi level are averaged over about 0.1 eV.", "A label such as Ag1 counts that element's sites, in the structure's order.", "The formation energy is relative to double hcp La, hcp Y (ferromagnetic in r²SCAN, unlike the real metal; the moments lower that metal by about 40 meV per Y atom), fcc Ag and fcc Pb.", "Our list of phases has no other structure of this formula, so none was compared."], "structure": {"cell": {"a": 4.834, "c": 7.778}, "sites": [["La", "1a", 0, 0, 0], ["Y", "1a", 0, 0, 0.4973], ["Ag", "1b", "1/3", "2/3", 0.3224], ["Ag", "1c", "2/3", "1/3", 0.7884], ["Pb", "1b", "1/3", "2/3", 0.7099], ["Pb", "1c", "2/3", "1/3", 0.2246]], "relaxed_in": "r²SCAN", "before_relaxation": {"source": "a calculated one from the Open Quantum Materials Database", "space_group": "P3m1", "cell": {"a": 4.878, "c": 7.647}, "sites": [["La", "1a", 0, 0, 0], ["Y", "1a", 0, 0, 0.4978], ["Ag", "1b", "1/3", "2/3", 0.3158], ["Ag", "1c", "2/3", "1/3", 0.7867], ["Pb", "1b", "1/3", "2/3", 0.7122], ["Pb", "1c", "2/3", "1/3", 0.2238]]}}, "values": {"formation_energy_eV_per_atom": -0.568, "energy_above_hull_meV_per_atom": 2, "cohesive_energy_eV_per_atom": 3.81, "band_gap_eV": 0.0, "states_at_fermi_level_per_eV_per_atom": 0.12, "unenhanced_sommerfeld_coefficient_mJ_per_K2_per_mol_of_atoms": 0.27, "density_g_per_cm3": 9.05, "volume_Å3_per_atom": 26.24, "magnetic_order": "none", "formation_energy_with_spin_orbit_eV_per_atom": -0.579, "band_gap_with_spin_orbit_eV": 0.0, "states_at_fermi_level_with_spin_orbit_per_eV_per_atom": 0.12, "dimensions_of_bonding": 3, "is_polar": true, "nearest_neighbours_Å": {"Ag–Pb": 2.86, "Y–Ag": 3.11, "La–Ag": 3.24}, "neighbours": {"La": "6 Ag (3 at 3.24 and 3 at 3.75 Å), 6 Pb (3 at 3.29 and 3 at 3.59 Å) and 2 Y at 3.87 and 3.91 Å", "Y": "6 Ag (3 at 3.11 and 3 at 3.59 Å), 6 Pb (3 at 3.24 and 3 at 3.51 Å) and 2 La at 3.87 and 3.91 Å", "Ag1": "4 Pb (3 at 2.89 and 1 at 3.01 Å), 3 Y at 3.11 Å and 3 La at 3.75 Å", "Ag2": "4 Pb (3 at 2.86 and 1 at 3.39 Å), 3 La at 3.24 Å and 3 Y at 3.59 Å", "Pb1": "4 Ag (3 at 2.86 and 1 at 3.01 Å), 3 Y at 3.24 Å and 3 La at 3.59 Å", "Pb2": "4 Ag (3 at 2.89 and 1 at 3.39 Å), 3 La at 3.29 Å and 3 Y at 3.51 Å"}, "lowest_mixture_of_other_formulas": [{"formula": "LaAgPb", "space_group": "P6_3mc", "share_of_atoms": 0.5, "formation_energy_eV_per_atom": -0.618, "structure_is_from": "the Materials Project"}, {"formula": "YAgPb", "space_group": "P6_3mc", "share_of_atoms": 0.5, "formation_energy_eV_per_atom": -0.522, "structure_is_by_analogy": true}], "energy_above_that_mixture_meV_per_atom": 2}, "notes_on_the_results": {"notes": ["No lower state came from starting with parallel spins.", "It has no gap, as the valence and conduction bands overlap, by at least 0.67 eV.", "With spin–orbit coupling it has no gap, as the valence and conduction bands overlap by at least 0.70 eV. Without it there is none, as they overlap by at least 0.67 eV. The two overlaps come from different k-points, so a change in them needn't all be the coupling's."]}, "run_times": {"relaxation_and_ground_state": ["The learned potential PET-MAD, first guess at the structure, which DFT may not use (6 atoms): 14 s on 4 vCPUs (AMD EPYC).", "Our DFT code, r²SCAN single point, 5 runs (6 atoms): from 10 s (243 k-points, light settings) to 26 s (243 k-points, spin-polarised, light settings) on 4 vCPUs (Intel Xeon), summing to 96 s.", "Our DFT code, r²SCAN relaxation (6 atoms, 288 k-points, 5 steps): 29 s on 4 vCPUs (Intel Xeon).", "Our DFT code, r²SCAN single point with band energies, 2 runs (6 atoms, 320 k-points): 21 s (bands at 21 k-points) and 42 s (bands at 190 k-points) on 4 vCPUs (Intel Xeon).", "Our DFT code, r²SCAN single point with band energies (6 atoms, 320 k-points, bands at 541 k-points): 28 s on 16 vCPUs (Intel Xeon).", "Our DFT code, r²SCAN single point with density of states (6 atoms, 144 k-points, 1,152-point k-mesh for the density of states): 22 s on 4 vCPUs (Intel Xeon).", "Our DFT code, r²SCAN+SOC single point with density of states (6 atoms, 144 k-points, 1,152-point k-mesh for the density of states): 22 s on 16 vCPUs (Intel Xeon).", "Our DFT code, r²SCAN+SOC single point with band energies (6 atoms, 144 k-points, bands at 9 k-points): 31 s on 4 vCPUs (Intel Xeon).", "Together these used 30 vCPU-minutes."]}}